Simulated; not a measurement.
{"formula": "KCr(SeO4)2", "space_group": "C2/m", "property": "electric field gradients and quadrupole couplings", "method": {"name": "r²SCAN", "program": "dft", "known_error": "In our tests on 74 crystals, none a known magnet or with a U, 83 quadrupole couplings lay typically 10% from the measured ones, but small ones can be far off, and in four salts with nearly degenerate d orbitals Fe's Mössbauer splittings were mostly 1.6 to 3 times too large."}, "notes": ["The gradients are for atoms at rest. Vzz is the tensor's principal value of largest size. A coupling is the size of eQVzz/h, for the isotope's tabulated quadrupole moment Q (Stone, IAEA, INDC(NDS)-0833, 2021). A site's number counts its element's sites in the structure's order.", "The gradients are those of the magnetic state, whose order, uneven filling of the orbitals or slight distortion can give a site a gradient or an asymmetry that the structure's symmetry forbids. Where it makes a site's atoms differ, the largest is given. An NQR line leaves out the hyperfine field of that order, which would split it.", "The remaining notes are on the crystal's structure and ground state.", "r²SCAN can choose the wrong magnetic order, or give one to a crystal that really has none."], "caution": "The crystal's structure or ground state is in some doubt; see the notes after the results.", "structure": {"cell": {"a": 8.261, "b": 5.394, "c": 7.913, "beta": 95.54}, "sites": [["K", "2a", 0, 0, 0], ["Cr", "2c", 0, 0, 0.5], ["Se", "4i", 0.3751, 0, 0.6974], ["O", "4i", 0.2375, 0, 0.5319], ["O", "4i", 0.3109, 0, 0.8834], ["O", "8j", 0.0065, 0.2524, 0.318]], "relaxed_in": "r²SCAN", "starting_structure": "a calculated one, made by putting other elements into a structure from the Materials Project or the Crystallography Open Database and relaxing it with the learned potential PET-OMat"}, "values": {"sites": {"K": {"Vzz_1e21_V_per_m2": -2.11, "asymmetry": 0.11, "Vzz_axis": "at 37° to its shortest bond (to O)", "isotope": "39K", "quadrupole_coupling_size_MHz": 3.08, "highest_NQR_line_MHz": 1.54}, "Cr": {"Vzz_1e21_V_per_m2": -1.1, "asymmetry": 0.73, "isotope": "53Cr", "quadrupole_coupling_size_MHz": 3.98, "highest_NQR_line_MHz": 2.16}, "Se": {"Vzz_1e21_V_per_m2": -5.88, "asymmetry": 0.3}, "O1": {"Vzz_1e21_V_per_m2": 17.8, "asymmetry": 0.31, "isotope": "17O", "quadrupole_coupling_size_MHz": 11.0, "highest_NQR_line_MHz": 3.24}, "O2": {"Vzz_1e21_V_per_m2": 18.3, "asymmetry": 0.04, "isotope": "17O", "quadrupole_coupling_size_MHz": 11.3, "highest_NQR_line_MHz": 3.4}, "O3": {"Vzz_1e21_V_per_m2": 17.1, "asymmetry": 0.26, "isotope": "17O", "quadrupole_coupling_size_MHz": 10.6, "highest_NQR_line_MHz": 3.14}}}, "ground_state": {"method": "r²SCAN", "program": "dft", "energy_above_hull_meV_per_atom": 0, "magnetic_order": "antiferromagnetic"}, "notes_on_the_results": {"notes": ["The remaining notes are on the crystal's structure and ground state.", "Without a U, the gap in r²SCAN of a compound with moments on an open d shell can be several times too narrow."]}, "run_times": {"this_property": ["r²SCAN single point with electric field gradients (24 atoms, 120 k-points, spin-polarised): 34 s on 16 vCPUs (Intel Xeon)."]}}